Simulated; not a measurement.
{"formula": "NiRhO2", "space_group": "R-3m", "property": "Bader charges", "method": {"name": "r²SCAN+U (U = 2.4 eV on Ni), with Bader's analysis of the density", "program": "our DFT code", "known_error": "In our tests on over 100 crystals, our DFT code's and VASP's mean charges of an element differed by 0.01 e in the median, and by about 0.3 e at most, in perchlorates, where our DFT code's match a calculation with all the electrons."}, "notes": ["A Bader charge is not an oxidation state: in a salt it's usually smaller, and in an alloy it also counts how the atoms share the space.", "Our own script averages the atoms' charges, and gives any maximum of the density on a bond between two like atoms of a non-metal or metalloid to those atoms.", "Electrons between the atoms, as in an electride, count as an atom's unless the density has a maximum there.", "The remaining notes are on the crystal's structure and ground state.", "r²SCAN+U can choose the wrong magnetic order, or give one to a crystal that really has none."], "caution": "The crystal's structure or ground state is in some doubt; see the notes after the results.", "structure": {"cell": {"a": 2.883, "c": 17.864}, "sites": [["Ni", "3a", 0, 0, 0], ["Rh", "3b", 0, 0, 0.5], ["O", "6c", 0, 0, 0.3935]], "relaxed_in": "r²SCAN+U (U = 2.4 eV on Ni)", "starting_structure": "a calculated one from the Alexandria database"}, "values": {"mean_charges_e": {"Ni": 1.38, "Rh": 0.68, "O": -1.03}, "mean_basin_volumes_Å3": {"Ni": 7.6, "Rh": 15.7, "O": 9.8}}, "ground_state": {"method": "r²SCAN+U", "program": "our DFT code", "energy_above_hull_meV_per_atom": 135, "magnetic_order": "ferrimagnetic"}, "notes_on_the_results": {"notes": ["The remaining notes are on the crystal's structure and ground state.", "The crystal comes out as a metal with its U, which suits insulators: a U favours moments, and an order of charges or orbitals that would open a gap can be missed.", "The ground state leaves out spin–orbit coupling, which is strong on Rh, and can change or remove the moments, and with them the order and any gap."]}, "run_times": {"this_property": ["Our DFT code, r²SCAN+U single point with Bader charges (4 atoms, 6,125 k-points, spin-polarised): 30 s on 16 vCPUs (AMD EPYC)."]}}